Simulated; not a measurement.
{"material": "amorphous Al₀.₅Hf₀.₅O₁.₂₇N₀.₃₂ on GaN", "family": "amorphous insulators on GaN and silicon carbide", "design": {"channel": "GaN", "host": "Al", "guest": "Hf", "share": 0.5, "nitrogen": 0.2}, "what": "one cell of amorphous Al₀.₅Hf₀.₅O₁.₂₇N₀.₃₂", "formula": "Al22Hf22N14O56", "method": "Quenched from the melt with the learned potential PET-MAD, which also gave the vibrations, and relaxed with its cell in r²SCAN (our DFT code). The gap with vibrations is from one snapshot, so its difference from the gap at rest is noisy. A gap is at Γ. It passes over one filled level for every 20 anions, and up to as many empty ones that are spread over fewer than ten atoms. The optical permittivity is from r²SCAN in VASP.", "check_against_measurements": {"summary": "Barriers for holes were compared with 18 photoemission values from three groups, mostly of simple oxides on GaN. A change of insulator within one group's values was 0.63 eV off, against 1.03 eV for predicting no change, but among the metal oxides alone it was hardly better than predicting no change. Barriers for electrons failed the same check (1.6 eV off, no better than no change), and oxynitrides, the interface's own dipole and the other properties are unchecked.", "properties": {"barrier for holes": {"bar": "missed, with an error in a change of 0.63 eV, where 0.5 was allowed and predicting no change gives 1.03", "least_change_taken_as_resolved": "0.65 eV"}}, "failed": {"barrier for electrons": "an error in a change of 1.63 eV, against a bar of 0.50 and 1.60 for predicting no change"}}, "known_limit": "Against 12 measured cases on GaN and SiC, ten of this method's conduction edges were within about 0.8 eV, as often high as low. MgO's was about 3 eV too low, and that of an oxide of Al and Ti 1.5 eV too high. So a change in the barrier for electrons between insulators was no better than predicting none.", "caveats": ["By our own rule, a cell is partly crystallised if its cations' strongest Bragg peak is over half a perfect crystal's. Glassy ones have 0.15 to 0.4 of it, and some lie between.", "The hybrid's gaps of these glasses can miss those of real films by about 2 eV either way. Silica's is 9.9 eV against a measured 8.9 (Afanas'ev and Stesmans, 2000), and MgO's barriers on GaN are 2.3 eV for holes and 0.1 for electrons, against a measured 1.2 and 2.8 (Supardan and colleagues, 2019)."], "quench_ps": 13.8, "partly_crystallised": false, "density_g_cm3": 6.71, "optical_permittivity_zz": 3.929, "gap_ev": {"r2scan": 3.638, "hse06": 4.529, "dielectric_dependent_pbe0": 5.316, "dielectric_dependent_pbe0_with_vibrations": 4.897}, "cations": {"Al": {"anions_around": 4.455, "median_bond_angstrom": 1.834}, "Hf": {"anions_around": 6.045, "median_bond_angstrom": 2.119}}, "largest_force_left_ev_angstrom": 0.033, "structure_from_learned_potential": {"lattice_angstrom": [[11.185, 0.0, 0.0], [0.0, 11.185, 0.0], [0.0, 0.0, 11.185]], "sites_fractional": [["O", 0.7931, 0.456, 0.9191], ["O", 0.5399, 0.1914, 0.1011], ["Hf", 0.0161, 0.8453, 0.8016], ["Hf", 0.1061, 0.7317, 0.153], ["Al", 0.2285, 0.0331, 0.8349], ["O", 0.1603, 0.7276, 0.7962], ["O", 0.1828, 0.6395, 0.0063], ["Al", 0.2201, 0.2774, 0.2693], ["Al", 0.6386, 0.4247, 0.1202], ["O", 0.0903, 0.5816, 0.4327], ["Al", 0.8669, 0.6632, 0.3049], ["N", 0.2856, 0.9694, 0.4631], ["O", 0.1209, 0.9965, 0.7186], ["Al", 0.0672, 0.4831, 0.291], ["Al", 0.4226, 0.8652, 0.1325], ["Al", 0.828, 0.3696, 0.2797], ["Hf", 0.8788, 0.9352, 0.5009], ["N", 0.1837, 0.5913, 0.2389], ["Al", 0.4324, 0.5933, 0.5257], ["O", 0.8465, 0.9597, 0.3201], ["O", 0.9161, 0.2456, 0.327], ["O", 0.3637, 0.6339, 0.8465], ["Hf", 0.2924, 0.508, 0.1149], ["Hf", 0.5187, 0.6032, 0.9424], ["O", 0.1067, 0.3703, 0.173], ["N", 0.9565, 0.5531, 0.6522], ["O", 0.5907, 0.043, 0.3348], ["Al", 0.81, 0.1033, 0.8093], ["N", 0.6798, 0.9013, 0.505], ["Hf", 0.1301, 0.2934, 0.0107], ["O", 0.1201, 0.1185, 0.2601], ["N", 0.9011, 0.986, 0.8892], ["Hf", 0.4727, 0.1561, 0.2666], ["O", 0.7769, 0.0572, 0.1254], ["O", 0.5274, 0.8174, 0.2405], ["Hf", 0.6427, 0.3663, 0.845], ["Hf", 0.8133, 0.6562, 0.0059], ["N", 0.4277, 0.6188, 0.1084], ["O", 0.5638, 0.5121, 0.772], ["O", 0.3373, 0.405, 0.2602], ["N", 0.5349, 0.4113, 0.9922], ["O", 0.2639, 0.8388, 0.121], ["O", 0.7106, 0.7002, 0.3147], ["Al", 0.8619, 0.3221, 0.004], ["Hf", 0.317, 0.8604, 0.6011], ["O", 0.5483, 0.2405, 0.4238], ["O", 0.7564, 0.3662, 0.4251], ["O", 0.7394, 0.8263, 0.0438], ["N", 0.2701, 0.4034, 0.953], ["O", 0.3333, 0.9134, 0.7788], ["Hf", 0.6787, 0.8843, 0.3209], ["Hf", 0.1079, 0.4553, 0.5607], ["O", 0.5263, 0.2329, 0.8308], ["O", 0.3606, 0.1073, 0.8884], ["Hf", 0.4079, 0.2663, 0.9764], ["O", 0.996, 0.3763, 0.9248], ["O", 0.5905, 0.8758, 0.7595], ["O", 0.9315, 0.7219, 0.8941], ["O", 0.0185, 0.0412, 0.4974], ["Al", 0.0848, 0.7384, 0.4407], ["Al", 0.2792, 0.5146, 0.3685], ["O", 0.3887, 0.006, 0.2075], ["Al", 0.0321, 0.0455, 0.9765], ["O", 0.9252, 0.1948, 0.7514], ["O", 0.4659, 0.739, 0.5853], ["N", 0.7687, 0.3318, 0.1376], ["O", 0.2255, 0.2024, 0.6022], ["O", 0.7582, 0.2183, 0.9216], ["N", 0.4662, 0.8269, 0.9795], ["O", 0.6646, 0.5824, 0.1015], ["O", 0.1572, 0.3824, 0.3865], ["O", 0.1475, 0.9232, 0.9321], ["Al", 0.6612, 0.5256, 0.6489], ["Hf", 0.6222, 0.0868, 0.5263], ["Al", 0.6743, 0.1339, 0.0363], ["Hf", 0.9393, 0.0969, 0.2272], ["N", 0.4574, 0.0682, 0.6084], ["O", 0.5626, 0.4973, 0.5262], ["Al", 0.6203, 0.8503, 0.922], ["Hf", 0.2028, 0.5523, 0.8436], ["O", 0.663, 0.6935, 0.8915], ["Al", 0.8438, 0.939, 0.0379], ["O", 0.1355, 0.1458, 0.9067], ["Al", 0.6171, 0.8004, 0.6243], ["O", 0.3204, 0.1827, 0.3633], ["O", 0.7168, 0.671, 0.6225], ["O", 0.8002, 0.1232, 0.5088], ["Al", 0.6018, 0.3867, 0.417], ["Hf", 0.5443, 0.633, 0.2443], ["O", 0.9904, 0.9556, 0.1093], ["Al", 0.8798, 0.6837, 0.5964], ["O", 0.7461, 0.3963, 0.686], ["N", 0.9285, 0.6869, 0.1526], ["Hf", 0.228, 0.9784, 0.2959], ["O", 0.9711, 0.1861, 0.0627], ["O", 0.683, 0.0942, 0.709], ["O", 0.9062, 0.8359, 0.658], ["O", 0.1371, 0.4284, 0.7368], ["Hf", 0.9256, 0.4, 0.7417], ["O", 0.1848, 0.7627, 0.5568], ["O", 0.299, 0.5101, 0.5334], ["O", 0.909, 0.5023, 0.3016], ["Al", 0.8659, 0.2621, 0.4798], ["Hf", 0.2918, 0.7941, 0.9267], ["Al", 0.3275, 0.1207, 0.5175], ["O", 0.2919, 0.2278, 0.1191], ["O", 0.5861, 0.4475, 0.2725], ["O", 0.1219, 0.8297, 0.313], ["Hf", 0.0621, 0.1483, 0.6307], ["O", 0.6304, 0.0171, 0.9366], ["N", 0.9178, 0.7491, 0.4446], ["N", 0.9854, 0.318, 0.5718], ["O", 0.4128, 0.6142, 0.3705], ["Hf", 0.5084, 0.0483, 0.7837]]}, "structure_after_r2scan": {"lattice_angstrom": [[11.188, 0.153, 0.023], [0.153, 10.936, -0.215], [0.023, -0.215, 11.357]], "sites_fractional": [["O", 0.7961, 0.4548, 0.9178], ["O", 0.5471, 0.1977, 0.1075], ["Hf", 0.0101, 0.8179, 0.8015], ["Hf", 0.0907, 0.7412, 0.1497], ["Al", 0.2388, 0.0307, 0.8348], ["O", 0.1651, 0.7143, 0.7926], ["O", 0.173, 0.6397, 0.0082], ["Al", 0.2208, 0.2795, 0.2647], ["Al", 0.6389, 0.4225, 0.1227], ["O", 0.1075, 0.5823, 0.4398], ["Al", 0.8626, 0.6606, 0.3076], ["N", 0.2899, 0.98, 0.4542], ["O", 0.1778, 0.0137, 0.6917], ["Al", 0.0664, 0.4836, 0.2923], ["Al", 0.4226, 0.8465, 0.1309], ["Al", 0.8287, 0.368, 0.2824], ["Hf", 0.8754, 0.9384, 0.5049], ["N", 0.1704, 0.6015, 0.2401], ["Al", 0.4275, 0.6002, 0.5296], ["O", 0.8499, 0.9597, 0.3224], ["O", 0.9123, 0.2374, 0.3284], ["O", 0.3604, 0.6193, 0.8584], ["Hf", 0.2845, 0.5171, 0.1205], ["Hf", 0.5186, 0.6072, 0.9494], ["O", 0.1042, 0.3709, 0.172], ["N", 0.964, 0.5609, 0.6571], ["O", 0.5953, 0.0444, 0.3363], ["Al", 0.8137, 0.1013, 0.8043], ["N", 0.6765, 0.9017, 0.5046], ["Hf", 0.1338, 0.2877, 0.0131], ["O", 0.1198, 0.1167, 0.2544], ["N", 0.9015, 0.9792, 0.883], ["Hf", 0.4747, 0.1519, 0.2639], ["O", 0.7835, 0.0556, 0.1204], ["O", 0.5334, 0.8178, 0.2392], ["Hf", 0.6441, 0.3644, 0.8429], ["Hf", 0.8073, 0.645, 0.0105], ["N", 0.4204, 0.6286, 0.1187], ["O", 0.561, 0.5109, 0.7743], ["O", 0.3301, 0.4143, 0.2619], ["N", 0.541, 0.4122, 0.9929], ["O", 0.2596, 0.8439, 0.1147], ["O", 0.7061, 0.6914, 0.3234], ["Al", 0.8675, 0.3208, 0.0021], ["Hf", 0.3032, 0.8864, 0.6025], ["O", 0.5388, 0.2434, 0.431], ["O", 0.7524, 0.3668, 0.4234], ["O", 0.7377, 0.8254, 0.0399], ["N", 0.2719, 0.4002, 0.9595], ["O", 0.3472, 0.9044, 0.7899], ["Hf", 0.6825, 0.8814, 0.3225], ["Hf", 0.1177, 0.4426, 0.5602], ["O", 0.5258, 0.2337, 0.833], ["O", 0.3635, 0.1097, 0.8919], ["Hf", 0.4143, 0.2676, 0.9821], ["O", 0.0018, 0.3785, 0.9298], ["O", 0.5979, 0.8728, 0.7606], ["O", 0.9347, 0.7128, 0.9068], ["O", 0.015, 0.0419, 0.5129], ["Al", 0.0862, 0.744, 0.4363], ["Al", 0.2698, 0.5273, 0.3745], ["O", 0.3967, 0.0004, 0.202], ["Al", 0.032, 0.0404, 0.9671], ["O", 0.9298, 0.1922, 0.7516], ["O", 0.4608, 0.7477, 0.5898], ["N", 0.778, 0.3384, 0.1363], ["O", 0.2185, 0.2366, 0.577], ["O", 0.7608, 0.215, 0.9227], ["N", 0.4708, 0.8105, 0.9788], ["O", 0.6588, 0.5852, 0.1062], ["O", 0.1502, 0.3771, 0.3823], ["O", 0.1428, 0.9186, 0.9111], ["Al", 0.656, 0.5269, 0.6521], ["Hf", 0.6158, 0.0905, 0.5282], ["Al", 0.6781, 0.1331, 0.0354], ["Hf", 0.9409, 0.0892, 0.223], ["N", 0.4503, 0.0732, 0.6126], ["O", 0.5594, 0.5014, 0.5284], ["Al", 0.6213, 0.8468, 0.9198], ["Hf", 0.1991, 0.5392, 0.8509], ["O", 0.6679, 0.6843, 0.8913], ["Al", 0.8471, 0.9306, 0.0297], ["O", 0.1332, 0.1413, 0.8985], ["Al", 0.6125, 0.8013, 0.6203], ["O", 0.3213, 0.1859, 0.3539], ["O", 0.7162, 0.6693, 0.6193], ["O", 0.7924, 0.1256, 0.5104], ["Al", 0.5974, 0.3876, 0.417], ["Hf", 0.537, 0.6326, 0.2534], ["O", 0.9953, 0.9416, 0.0977], ["Al", 0.8779, 0.6824, 0.5904], ["O", 0.7485, 0.3992, 0.687], ["N", 0.9178, 0.6867, 0.1572], ["Hf", 0.2344, 0.9793, 0.2897], ["O", 0.9754, 0.1797, 0.0591], ["O", 0.6839, 0.0945, 0.7093], ["O", 0.9047, 0.8363, 0.6581], ["O", 0.1327, 0.4164, 0.7381], ["Hf", 0.9276, 0.4087, 0.7422], ["O", 0.176, 0.7833, 0.5551], ["O", 0.3025, 0.5071, 0.5346], ["O", 0.9106, 0.5008, 0.3118], ["Al", 0.8624, 0.2611, 0.4806], ["Hf", 0.2934, 0.7894, 0.9222], ["Al", 0.3279, 0.1367, 0.5102], ["O", 0.2927, 0.2252, 0.1181], ["O", 0.5826, 0.4429, 0.273], ["O", 0.1167, 0.8394, 0.3116], ["Hf", 0.0702, 0.1574, 0.6336], ["O", 0.6242, 0.0164, 0.9391], ["N", 0.9178, 0.7477, 0.4433], ["N", 0.98, 0.3201, 0.572], ["O", 0.4039, 0.6245, 0.3775], ["Hf", 0.5102, 0.0473, 0.7831]]}, "run_times": ["r²SCAN and HSE06 on the channel's crystal in our DFT code (4 atoms): 11 s on 16 vCPUs (Intel Xeon).", "melt, quench and vibrations of the glass with PET-MAD, 6 runs (114 atoms): 3,104 to 4,281 s each on 4 vCPUs (AMD EPYC).", "r²SCAN relaxation of the glass in our DFT code, 6 runs (114 atoms): 205 to 747 s each on 16 vCPUs (Intel Xeon).", "levels of the glass in our DFT code, once with HSE06 and twice with dielectric-dependent PBE0, 6 runs (114 atoms): 409 to 640 s each on 16 vCPUs (AMD EPYC).", "melt and quench of the insulator on the channel with PET-MAD, 10 runs (295 atoms): 1,463 to 2,541 s each on 16 vCPUs (AMD EPYC).", "r²SCAN relaxation of the stack in our DFT code, 10 runs (385 atoms): 346 to 1,913 s each on 16 vCPUs (AMD EPYC, Intel Xeon)."]}